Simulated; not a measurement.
{"title": "HF breaking the last Si–N back bond of (*N)SiF₃, with NH₃ as the proton's relay, on β-Si₃N₄(0001) with 6.0 F and 6.0 NH per nm² (after 2 HF)", "sort": "cleavage of the last back bond", "process": "chemical etching, by neutral molecules or atoms in a vacuum, with no ions, light or solvent", "equation": "(*N)SiF₃ + HF(g) + NH₃(g) → *NH + NH₃(g) + SiF₄(g)", "notation": "A star marks an atom that is bound to the rest of the solid, a dot a dangling bond, and (g) one molecule or atom in the gas.", "surface": "β-Si₃N₄(0001) with 6.0 F and 6.0 NH per nm². The surface had already been through (*N)₂(*NH)SiF + HF(g) → (*N)₂SiF₂···*NH₂. Then came (*N)₂SiF₂ + HF(g) → (*N)SiF₃ + *NH. Each earlier step gave the lowest such product that a search found, whatever its barrier.", "molecules": ["HF, hydrogen fluoride", "NH₃, ammonia"], "series": [{"series": "A molecule breaks one of a surface atom's bonds (the etchant: HF; the surface: β-Si₃N₄(0001) with 6.0 F and 6.0 NH per nm²; the site: 1; the bond: to *N (a back bond); the atom's end groups: F₃; the atom's bonds to the solid: 1; the earlier steps: 2 × HF)", "what_changes": "the proton's relay", "here": "NH₃"}, {"series": "A molecule breaks one of a surface atom's bonds (the etchant: HF; the proton's relay: NH₃; the atom's end groups: F₃; the atom's bonds to the solid: 1; the earlier steps: 2 × HF; the kind of bond: one to the solid)", "what_changes": "the surface and its site", "here": "β-Si₃N₄(0001) with 6.0 F and 6.0 NH per nm²; site 1; (*N)SiF₃; bond to *N (a back bond)"}, {"series": "A molecule breaks one of a surface atom's bonds (the etchant: HF; the proton's relay: NH₃; the surface: β-Si₃N₄(0001) with 6.0 F and 6.0 NH per nm²; the site: 1; the atom's end groups at first: F; the kind of bond: one to the solid; the earlier steps' gas: HF)", "what_changes": "the number of earlier steps on that atom, and where an atom has unlike bonds the one that breaks", "here": "2, (*N)SiF₃, bond to *N (a back bond)"}], "method": {"slab": "The slab was cut from the bulk crystal, with five atomic planes. Its lowest layers are held at the bulk's places, and their cut bonds are capped with H. Its top was annealed with the learned potential PET-MAD-S 1.6, and r²SCAN+rVV10 then chose among several forms. For this record DFT relaxed all but the 60 held atoms of the slab's 145 (Si₄₅N₆₀H₂₉F₁₁), in a periodic cell of 13.16 by 13.16 Å at 120° (1.50 nm²) that is 25 Å high. The cell's sides and the held atoms' places were set beforehand, with our DFT code, another plane-wave PAW code.", "dft": "Plane-wave PAW DFT in VASP 6.6.1, with a cutoff of 500 eV, the Γ point alone, Gaussian smearing of 0.01 eV and a dipole correction. Each gas is one molecule in a box, at the same cutoff. The PAW datasets are VASP's F_GW_new, H_GW, N_GW_new and Si, whose projectors are applied in real space on slabs. Structures were converged on r²SCAN+rVV10's own forces, to 0.03 eV/Å unless a doubt says otherwise, by our optimiser, in which a learned potential only chooses the next point. Each energy is then a single point from a fresh start, with its total moment held at a whole number. Where a closed shell on a slab had orbitals that polarise easily, or a narrow gap, a start with opposed moments was tried too, and a triplet if that won, if the gap was narrow or, in r²SCAN+rVV10, if one atom had filled and empty levels close together. A molecule with a small gap was tried at other total moments. Other methods began from r²SCAN+rVV10's moments, and on a slab kept an open shell's total. The lowest state is given, and that search can miss a lower one. The values in HSE06-D3(BJ), rev-vdW-DF2 and RPBE are such single points on r²SCAN+rVV10's structures, and not those methods' own minima or saddles. RPBE has no dispersion term, so can put a state that dispersion binds, as it does a large adsorbed molecule, far too high. Short launches in RPBE start each run, seed its spins, and print the charges of r²SCAN+rVV10's orbitals, which they then hold still. Their energies and forces, of which VASP can warn, aren't used. HSE06's exact exchange is on VASP's coarser grid (PRECFOCK = Fast), which by an estimate puts about 1% of such cases off by 0.02 to 0.05 eV, or over 10% of a small value.", "search": "Paths were searched with the potential PET-MAD (PET-MAD-S 1.6, learned from r²SCAN without spin), with D3(BJ) added. From 1 choice of reacting atoms it relaxed 153 poses with the bonds half made, tried to climb from 3 of them to saddles, and drove the bonds from 16 other starts, and found 15 paths, repeats included. 6 of the lowest paths were then tried in DFT. The record gives one that runs downhill from the gas if there is one, and otherwise the lowest, preferring those without side reactions. Each saddle has a negative curvature in DFT, and was followed down on both sides. A lower path, or another reaction altogether, may exist. Any barrier between the gas and the path's start wasn't searched for in DFT. Beside those counts, a second search from 23 new starts, with another learned potential, offered DFT two further paths. The path that is given came from it. The lowest product was also sought by a second search, from new starts. Adsorbed forms were then sought again, by 347 relaxations on PET-MAD, this time also keeping those in which a proton passes to a base. Some began on the nearby NH₂ groups, which was only tried for hydrogen halides. DFT relaxed none of the new forms.", "clusters": "A value “on a cluster” is the slab's in HSE06-D3(BJ), plus the named method's less HSE06-D3(BJ)'s on H10F4N2Si3, which is cut from each structure around the reacting atoms, with H on its 6 cut bonds. A gas is its own cluster. Those runs are PySCF's, all-electron and scalar-relativistic (X2C), with density fitting and no counterpoise correction. The functionals are in x2c-TZVPPall with added diffuse functions, and the VV10 and rVV10 terms are evaluated on densities that were converged without them. CCSD(T) is on restricted Hartree–Fock orbitals in x2c-TZVPPall, with a frozen core, and without the empty natural orbitals that MP2 and HSE06 hardly fill. MP2 adds those orbitals and the step to x2c-QZVPPall with diffuse functions, without extrapolating. Whatever the cluster leaves out, such as most of a molecule's binding by dispersion, stays the hybrid's. As a test of the cut, the change from r²SCAN+rVV10 to HSE06-D3(BJ) in the barrier differs by 0.02 eV between cluster and slab, or 2% of that value. In six steps of deposition, ωB97M-V's values on a cluster lay a mean 0.07 eV (6%) from its values on the whole slab in our DFT code, mostly binding more, and 0.19 eV (25%) for one adsorption.", "zero_point_terms": "They are harmonic, from the vibrations of 13 atoms at and around the reacting bonds, with all the others held. DFT's are from central differences of 0.03 Å, which soften the turning of an X–H, so that a free H₂'s or HF's reads up to about 200i cm⁻¹. "}, "known_errors": ["Where 17 saddles from the same search were set against experiments, mostly for small molecules on silicon and metals, r²SCAN+rVV10's energy from the gas was off by 0.38 eV on average (70% of their mean size), and too low in 16. Against seven measured activation energies of eliminations from silanes, halodisilanes and germanes in the gas, r²SCAN+rVV10 with zero-point terms was off by 0.18 eV on average (8%), and missed our mark on the changes between like reactions (0.28 eV off, or about 100% of their mean size). On those molecules ωB97M-V (7%) and CCSD(T) (5%) met our marks. The highest step of one atom's removal didn't predict the measured activation energies of eight whole etches of Si and SiO₂, and missed our mark. Three of those, all by halogens or their atoms, had a stage for which no path to a stable product was found, and the other five were off by 0.8 eV on average (about 80%). These checks, and any counts of repeated searches, are from calculations in our DFT code, another code. The quickest 26 of 28 steps that were searched afresh in both codes had the same sort of outcome, though in one a search found only a part of the path. Their r²SCAN+rVV10 barriers and other energies differed by a mean 0.018 eV (under 2%), and by at most 0.05 eV but for two reaction energies (0.13 and 0.28 eV), whose searches probably found different products. The other 2 weren't compared.", "In a random 44 steps with a whole barrier, a harder search from another seed moved that by a mean 0.04 eV (3%), and lowered no highest saddle by over 0.05 eV, but in two it found only a barrier 0.3 or 0.5 eV (5 or 48%) higher. Of eight with a partial or stray path, it lowered one by 1.05 eV (75% of those barriers' mean). Of 11 with no barrier, it gave a saddle in one. ", "Energies are electronic ones, extrapolated to no smearing, with no zero-point, thermal or entropy terms and no spin–orbit coupling. They hold for this slab and coverage, and the slab's size wasn't varied for this case.", "A lower adsorbed form may still lie nearby. ", "A surface that earlier steps prepared may not be in its lowest form. "], "reacting_bonds": {"mechanism_searched": "The reacting Si atom gains F, and the N atom from which it parts gains H. The proton goes by way of NH₃, which takes it and gives up one of its own.", "site_and_mechanism": "by a relay", "bonds_to_form": ["Si85–F146", "N148–H147", "N94–H149"], "bonds_to_break": ["F146–H147", "N148–H149", "Si85–N94"]}, "outcome": "Two saddles were found on the path.", "values": [{"quantity": "barrier", "definition": "The energy of saddle 2 less that of intermediate 2. It's the path's largest rise from a minimum to a later saddle. Each method takes its own largest such value, among the sound states that it calculated, so in CCSD(T) on a cluster, HSE06-D3(BJ), rev-vdW-DF2 and RPBE it's from the path's start to saddle 2.", "eV": {"r²SCAN+rVV10": 1.06, "CCSD(T) on a cluster": 1.2, "HSE06-D3(BJ)": 1.19, "rev-vdW-DF2": 1.05, "RPBE": 1.25, "ωB97M-V on a cluster": 1.21}, "agreement": "The slab's 3 methods with dispersion span 0.14 eV, or 13% of r²SCAN+rVV10's value.", "zero_point_term_to_add_eV": {"r²SCAN+rVV10": -0.12}}, {"quantity": "saddle's energy from the gas", "definition": "The energy of saddle 2 less that of the reactants apart. It's negative where the saddle lies below the gas's level.", "eV": {"r²SCAN+rVV10": -0.31, "CCSD(T) on a cluster": 0.14, "HSE06-D3(BJ)": -0.02, "rev-vdW-DF2": -0.21, "RPBE": 0.62, "ωB97M-V on a cluster": 0.04}, "agreement": "The slab's 3 methods with dispersion agree on the sign, and span 0.29 eV, or 94% of r²SCAN+rVV10's value. RPBE, without dispersion, has the opposite sign to r²SCAN+rVV10. CCSD(T) on a cluster has the opposite sign to r²SCAN+rVV10. ωB97M-V on a cluster has the opposite sign to r²SCAN+rVV10.", "zero_point_term_to_add_eV": {"r²SCAN+rVV10": 0.13}}, {"quantity": "reverse barrier", "definition": "The energy of saddle 2 less that of the path's end. It's the largest such rise on the way back from the path's end.", "eV": {"r²SCAN+rVV10": 1.27, "CCSD(T) on a cluster": 1.64, "HSE06-D3(BJ)": 1.44, "rev-vdW-DF2": 1.25, "RPBE": 1.82, "ωB97M-V on a cluster": 1.53}, "agreement": "The slab's 3 methods with dispersion span 0.19 eV, or 15% of r²SCAN+rVV10's value.", "zero_point_term_to_add_eV": {"r²SCAN+rVV10": -0.04}}, {"quantity": "largest rise", "definition": "Each method's own largest rise from one state to a later one, between the reactants and the products, among the states that it calculated. In r²SCAN+rVV10 it's from intermediate 2 to saddle 2.", "eV": {"r²SCAN+rVV10": 1.06, "CCSD(T) on a cluster": 1.2, "HSE06-D3(BJ)": 1.19, "rev-vdW-DF2": 1.05, "RPBE": 1.25, "ωB97M-V on a cluster": 1.21}, "agreement": "The slab's 3 methods with dispersion span 0.14 eV, or 13% of r²SCAN+rVV10's value.", "zero_point_term_to_add_eV": {"r²SCAN+rVV10": -0.12}}, {"quantity": "adsorption energy", "definition": "The energy of the path's start less that of the reactants apart. It's negative where the gas binds, before it reacts. Only places near the reacting sites were searched.", "eV": {"r²SCAN+rVV10": -1.36, "CCSD(T) on a cluster": -1.06, "HSE06-D3(BJ)": -1.2, "rev-vdW-DF2": -1.25, "RPBE": -0.63, "ωB97M-V on a cluster": -1.12}, "agreement": "The slab's 3 methods with dispersion agree on the sign, and span 0.16 eV, or 12% of r²SCAN+rVV10's value. RPBE, without dispersion, has the same sign as r²SCAN+rVV10.", "zero_point_term_to_add_eV": {"r²SCAN+rVV10": 0.15}}, {"quantity": "reaction energy", "definition": "The energy of the products apart less that of the reactants apart. It's negative where the step releases energy. The surface after was relaxed from this path's end, and may not be in its lowest form.", "eV": {"r²SCAN+rVV10": -0.77, "CCSD(T) on a cluster": -0.79, "HSE06-D3(BJ)": -0.72, "rev-vdW-DF2": -0.79, "RPBE": -1.35, "ωB97M-V on a cluster": -0.75}, "agreement": "The slab's 3 methods with dispersion agree on the sign, and span 0.07 eV, or 9% of r²SCAN+rVV10's value. RPBE, without dispersion, has the same sign as r²SCAN+rVV10.", "zero_point_term_to_add_eV": {"r²SCAN+rVV10": 0.08}}, {"quantity": "reaction energy before anything leaves", "definition": "The energy of the path's end less that of the reactants apart.", "eV": {"r²SCAN+rVV10": -1.58, "CCSD(T) on a cluster": -1.5, "HSE06-D3(BJ)": -1.46, "rev-vdW-DF2": -1.45, "RPBE": -1.2, "ωB97M-V on a cluster": -1.49}, "agreement": "The slab's 3 methods with dispersion agree on the sign, and span 0.13 eV, or 8% of r²SCAN+rVV10's value. RPBE, without dispersion, has the same sign as r²SCAN+rVV10.", "zero_point_term_to_add_eV": {"r²SCAN+rVV10": 0.17}}, {"quantity": "desorption energy of what leaves", "definition": "The energy of the products apart less that of the path's end. It includes the surface's relaxation afterwards, and no barrier to it was searched for.", "eV": {"r²SCAN+rVV10": 0.81, "CCSD(T) on a cluster": 0.71, "HSE06-D3(BJ)": 0.74, "rev-vdW-DF2": 0.66, "RPBE": -0.15, "ωB97M-V on a cluster": 0.74}, "agreement": "The slab's 3 methods with dispersion agree on the sign, and span 0.15 eV, or 19% of r²SCAN+rVV10's value. RPBE, without dispersion, has the opposite sign to r²SCAN+rVV10.", "zero_point_term_to_add_eV": {"r²SCAN+rVV10": -0.09}}], "rate_constants": {"about": "log₁₀ of rates in s⁻¹ over one saddle at one site, by harmonic transition-state theory. Each takes its method's energies, and r²SCAN+rVV10's quantum vibrations of the atoms that the zero-point terms cover, with those under 50 cm⁻¹ raised to that. The spread is that of the methods with dispersion. It isn't the whole error, since tunnelling, other paths, anharmonic motion and the other atoms' entropy are left out. None is given where a barrier is too low for the theory, or from a molecule that the method binds by under 3kT. They haven't been checked against measurements, and aren't rates of growth or etching.", "tables": [{"of": "From intermediate 2 over saddle 2. In CCSD(T) on a cluster, HSE06-D3(BJ) and RPBE another of the path's rises is larger, so there the step can be slower than this.", "rates": [{"celsius": 25, "log10_per_second": {"r²SCAN+rVV10": -3.2, "CCSD(T) on a cluster": -4.8, "HSE06-D3(BJ)": -4.6, "rev-vdW-DF2": -2.9, "RPBE": -2.5, "ωB97M-V on a cluster": -5.8}, "spread_in_decades": 2.9}, {"celsius": 250, "log10_per_second": {"r²SCAN+rVV10": 3.7, "CCSD(T) on a cluster": 2.8, "HSE06-D3(BJ)": 2.9, "rev-vdW-DF2": 3.9, "RPBE": 4.1, "ωB97M-V on a cluster": 2.3}, "spread_in_decades": 1.6}, {"celsius": 600, "log10_per_second": {"r²SCAN+rVV10": 7.5, "CCSD(T) on a cluster": 6.9, "HSE06-D3(BJ)": 7.0, "rev-vdW-DF2": 7.6, "RPBE": null, "ωB97M-V on a cluster": 6.6}, "spread_in_decades": 1.0}]}, {"of": "Backwards from the path's end over saddle 2. The molecule can desorb instead, so this doesn't rank gases by how readily they react.", "rates": [{"celsius": 25, "log10_per_second": {"r²SCAN+rVV10": -10.0, "CCSD(T) on a cluster": -16.1, "HSE06-D3(BJ)": -12.8, "rev-vdW-DF2": -9.5, "RPBE": null, "ωB97M-V on a cluster": -14.3}, "spread_in_decades": 6.6}, {"celsius": 250, "log10_per_second": {"r²SCAN+rVV10": -1.3, "CCSD(T) on a cluster": -4.8, "HSE06-D3(BJ)": -2.9, "rev-vdW-DF2": -1.1, "RPBE": null, "ωB97M-V on a cluster": -3.8}, "spread_in_decades": 3.7}, {"celsius": 600, "log10_per_second": {"r²SCAN+rVV10": 3.3, "CCSD(T) on a cluster": 1.2, "HSE06-D3(BJ)": 2.3, "rev-vdW-DF2": 3.4, "RPBE": null, "ωB97M-V on a cluster": 1.8}, "spread_in_decades": 2.2}]}]}, "notes": ["Where two minima follow each other on the path, the saddle between them wasn't located. They can differ in conformation or in bonding.", "A separate search over sites and conformers found no product of this equation alone that lies more than 0.05 eV below this path's."], "states": {"about": "All of these are r²SCAN+rVV10's, unless a key names another method. An atom's number is its place in the cell, and a bonded neighbour is any atom within about 1.3 times the sum of the covalent radii, which at a saddle can be a mere contact. Energies count from the surface before the step, with any arriving gas far away. An imaginary wavenumber is from DFT's curvature along a direction that the optimiser's model gave, so its size is roughly a lower limit. Stiff vibrations are the harmonic ones above 1300 cm⁻¹, of the atoms around the reacting bonds alone. A slab's gap and edges are those of the whole thin slab at its k-points, surface states and underside included, so they aren't the material's own. Where a molecule has no bound empty level, its LUMO is a state of its box. The dipole is the whole cell's, and is positive where its positive end is on top. Bader's charges are from VASP's smooth valence density, in basins that critic2 found, and in tests lay up to 0.23 e from those of our DFT code (about 6% of Si's, and 10% of H's). ", "in_order": [{"state": "the surface before the step", "is": "a minimum", "lengths_Å": {"Si85–N94": 1.7}, "bonded_neighbours_Å": {"Si85": "F133 1.57, F144 1.58, F142 1.59, N94 1.70", "N94": "Si85 1.70, Si91 1.74, Si88 1.75"}, "bader_charges_e": {"Si85": 3.23, "N94": -2.31}, "gap_eV": {"r²SCAN+rVV10": 4.62, "HSE06-D3(BJ)": 4.99}, "band_edges_from_the_vacuum_eV": {"r²SCAN+rVV10": {"highest_filled": -6.38, "lowest_empty": -1.76}, "HSE06-D3(BJ)": {"highest_filled": -7.04, "lowest_empty": -2.06}}, "dipole_e_Å": -1.03}, {"state": "the first arriving gas", "is": "a molecule of HF", "lengths_Å": {"F146–H147": 0.92}, "stiff_vibrations_per_cm": [4055], "bonded_neighbours_Å": {"F146": "H147 0.92", "H147": "F146 0.92"}, "bader_charges_e": {"F146": -0.77, "H147": 0.77}, "homo_lumo_gap_eV": {"r²SCAN+rVV10": 9.72, "HSE06-D3(BJ)": 10.73}}, {"state": "the second arriving gas", "is": "a molecule of NH₃", "lengths_Å": {"N148–H149": 1.01}, "stiff_vibrations_per_cm": [1663, 1665, 3449, 3570, 3574], "bonded_neighbours_Å": {"N148": "H150 1.01, H149 1.01, H151 1.01", "H149": "N148 1.01"}, "bader_charges_e": {"N148": -1.23, "H149": 0.41}, "homo_lumo_gap_eV": {"r²SCAN+rVV10": 6.21, "HSE06-D3(BJ)": 6.75}}, {"state": "the path's start", "is": "a minimum", "energy_eV": -1.36, "lengths_Å": {"Si85–F146": 3.81, "N148–H147": 1.43, "N94–H149": 4.84, "F146–H147": 1.04, "N148–H149": 1.02, "Si85–N94": 1.69}, "stiff_vibrations_per_cm": [1309, 1640, 1654, 2021, 3453, 3565, 3583], "bonded_neighbours_Å": {"Si85": "F133 1.57, F142 1.58, F144 1.59, N94 1.69", "N94": "Si85 1.69, Si91 1.74, Si88 1.76", "F146": "H147 1.04", "H147": "F146 1.04", "N148": "H150 1.01, H151 1.01, H149 1.02", "H149": "N148 1.02"}, "bader_charges_e": {"Si85": 3.23, "N94": -2.31, "F146": -0.8, "H147": 0.69, "N148": -1.26, "H149": 0.48, "sum over the atoms from the gas": 0.03}, "gap_eV": {"r²SCAN+rVV10": 4.63, "HSE06-D3(BJ)": 5.01}, "dipole_e_Å": -0.33}, {"state": "saddle 1", "is": "a saddle", "energy_eV": -0.87, "lengths_Å": {"Si85–F146": 2.31, "N148–H147": 1.21, "N94–H149": 4.71, "F146–H147": 1.21, "N148–H149": 1.02, "Si85–N94": 1.73}, "angles_deg": {"H147–F146–Si85": 141, "N94–Si85–F146": 94, "F146–H147–N148": 176, "H149–N148–H147": 109, "N148–H149–N94": 82, "Si85–N94–H149": 85}, "stiff_vibrations_per_cm": [1396, 1494, 1509, 1672, 1675, 3435, 3535, 3572], "bonded_neighbours_Å": {"Si85": "F144 1.58, F142 1.59, F133 1.60, N94 1.73", "N94": "Si85 1.73, Si91 1.75, Si88 1.75", "F146": "H147 1.21", "H147": "N148 1.21, F146 1.21", "N148": "H150 1.01, H151 1.01, H149 1.02, H147 1.21", "H149": "N148 1.02"}, "bader_charges_e": {"Si85": 3.24, "N94": -2.3, "F146": -0.79, "H147": 0.64, "N148": -1.29, "H149": 0.52}, "gap_eV": {"r²SCAN+rVV10": 4.63, "HSE06-D3(BJ)": 5.03}, "dipole_e_Å": -0.67}, {"state": "intermediate 1", "is": "a minimum", "energy_eV": -1.28, "lengths_Å": {"Si85–F146": 1.66, "N148–H147": 1.02, "N94–H149": 3.92, "F146–H147": 2.14, "N148–H149": 1.04, "Si85–N94": 1.8}}, {"state": "intermediate 2", "is": "a minimum", "energy_eV": -1.37, "lengths_Å": {"Si85–F146": 1.61, "N148–H147": 1.07, "N94–H149": 5.05, "F146–H147": 3.86, "N148–H149": 1.02, "Si85–N94": 1.78}, "bonded_neighbours_Å": {"Si85": "F133 1.61, F146 1.61, F142 1.69, F144 1.76, N94 1.78", "N94": "Si91 1.71, Si88 1.72, Si85 1.78", "F146": "Si85 1.61", "H147": "N148 1.07", "N148": "H149 1.02, H151 1.02, H150 1.03, H147 1.07", "H149": "N148 1.02"}, "bader_charges_e": {"Si85": 3.26, "N94": -2.29, "F146": -0.84, "H147": 0.62, "N148": -1.32, "H149": 0.51}, "gap_eV": {"r²SCAN+rVV10": 4.6, "HSE06-D3(BJ)": 5.0}, "dipole_e_Å": -0.49}, {"state": "saddle 2", "is": "a saddle", "energy_eV": -0.31, "lengths_Å": {"Si85–F146": 1.61, "N148–H147": 1.02, "N94–H149": 1.4, "F146–H147": 2.92, "N148–H149": 1.27, "Si85–N94": 2.08}, "angles_deg": {"H147–F146–Si85": 78, "N94–Si85–F146": 85, "F146–H147–N148": 72, "H149–N148–H147": 106, "N148–H149–N94": 172, "Si85–N94–H149": 86}, "imaginary_wavenumber_per_cm": 827, "stiff_vibrations_per_cm": [1533, 1602, 1678, 1701, 3424, 3531, 3561], "bonded_neighbours_Å": {"Si85": "F144 1.60, F142 1.60, F146 1.61, F133 1.62, N94 2.08", "N94": "Si91 1.76, Si88 1.77, Si85 2.08", "F146": "Si85 1.61", "H147": "N148 1.02", "N148": "H151 1.02, H147 1.02, H150 1.02, H149 1.27", "H149": "N148 1.27"}, "bader_charges_e": {"Si85": 3.27, "N94": -2.12, "F146": -0.85, "H147": 0.52, "N148": -1.27, "H149": 0.49}, "gap_eV": {"r²SCAN+rVV10": 4.6, "HSE06-D3(BJ)": 5.02}, "dipole_e_Å": -0.65}, {"state": "the path's end", "is": "a minimum", "energy_eV": -1.58, "lengths_Å": {"Si85–F146": 1.56, "N148–H147": 1.02, "N94–H149": 1.02, "F146–H147": 3.27, "N148–H149": 5.52, "Si85–N94": 3.18}, "stiff_vibrations_per_cm": [1663, 1665, 3436, 3470, 3553, 3559], "bonded_neighbours_Å": {"Si85": "F146 1.56, F144 1.56, F133 1.56, F142 1.57", "N94": "H149 1.02, Si91 1.70, Si88 1.71", "F146": "Si85 1.56", "H147": "N148 1.02", "N148": "H151 1.02, H150 1.02, H147 1.02", "H149": "N94 1.02"}, "bader_charges_e": {"Si85": 3.29, "N94": -2.02, "F146": -0.83, "H147": 0.43, "N148": -1.26, "H149": 0.48}, "gap_eV": {"r²SCAN+rVV10": 4.64, "HSE06-D3(BJ)": 5.03}, "dipole_e_Å": -0.62}, {"state": "the surface after the step", "is": "a minimum", "lengths_Å": {"N94–H149": 1.01}, "stiff_vibrations_per_cm": [3555], "bonded_neighbours_Å": {"N94": "H149 1.01, Si91 1.70, Si88 1.70", "H149": "N94 1.01"}, "bader_charges_e": {"N94": -2.0, "H149": 0.46}, "gap_eV": {"r²SCAN+rVV10": 4.61, "HSE06-D3(BJ)": 4.99}, "band_edges_from_the_vacuum_eV": {"r²SCAN+rVV10": {"highest_filled": -6.08, "lowest_empty": -1.47}, "HSE06-D3(BJ)": {"highest_filled": -6.74, "lowest_empty": -1.74}}, "dipole_e_Å": -0.77}, {"state": "the first leaving gas", "is": "a molecule of NH₃", "lengths_Å": {"N148–H147": 1.01}, "stiff_vibrations_per_cm": [1661, 1662, 3443, 3564, 3565], "bonded_neighbours_Å": {"H147": "N148 1.01", "N148": "H151 1.01, H150 1.01, H147 1.01"}, "bader_charges_e": {"H147": 0.39, "N148": -1.2}, "homo_lumo_gap_eV": {"r²SCAN+rVV10": 6.21, "HSE06-D3(BJ)": 6.76}}, {"state": "the second leaving gas", "is": "a molecule of SiF₄", "lengths_Å": {"Si85–F146": 1.56}, "bonded_neighbours_Å": {"Si85": "F144 1.56, F142 1.56, F133 1.56, F146 1.56", "F146": "Si85 1.56"}, "bader_charges_e": {"Si85": 3.3, "F146": -0.82}, "homo_lumo_gap_eV": {"r²SCAN+rVV10": 10.5, "HSE06-D3(BJ)": 11.51}}]}, "structures": {"about": "Positions in Å of the reacting groups and the atoms that hold them, with the vacuum along +z. The minima and saddles are r²SCAN+rVV10's. The slab is periodic in its plane, so two bonded atoms may be printed a cell apart.", "the path's start": "Si85 1.93 2.93 14.83; Si88 3.95 4.03 13.04; Si91 1.16 5.20 13.03; N94 2.26 3.94 13.51; F133 0.62 3.19 15.67; F142 1.95 1.39 14.50; F144 3.11 3.07 15.89; F146 4.41 0.04 14.75; H147 4.74 0.53 15.60; N148 5.25 1.30 16.69; H149 5.76 2.07 16.27; H150 4.52 1.69 17.27; H151 5.90 0.78 17.28", "saddle 1": "Si85 1.96 3.12 15.12; Si88 3.92 4.05 13.06; Si91 1.17 5.18 13.06; N94 2.27 3.95 13.62; F133 0.40 3.12 15.46; F142 2.13 1.55 14.94; F144 2.42 3.94 16.39; F146 4.19 2.61 15.47; H147 5.25 3.15 15.70; N148 6.35 3.63 15.87; H149 6.78 3.81 14.96; H150 6.28 4.51 16.37; H151 6.95 2.99 16.39", "saddle 2": "Si85 2.11 2.61 15.28; Si88 3.96 4.06 13.10; Si91 1.17 5.13 13.05; N94 2.34 4.05 13.79; F133 1.92 1.52 16.47; F142 2.22 1.46 14.16; F144 0.78 3.40 15.71; F146 3.52 3.14 15.83; H147 1.72 5.35 16.47; N148 2.46 5.70 15.87; H149 2.47 4.97 14.85; H150 2.27 6.68 15.68; H151 3.35 5.61 16.35", "the path's end": "Si85 2.20 3.41 16.48; Si88 3.92 4.02 13.02; Si91 1.16 5.24 13.03; N94 2.24 3.96 13.35; F133 2.22 3.10 18.01; F142 3.35 2.57 15.82; F144 0.82 2.94 15.91; F146 2.43 4.94 16.30; H147 3.52 7.97 15.77; N148 4.35 7.53 15.39; H149 1.75 3.08 13.43; H150 5.15 8.03 15.77; H151 4.38 6.59 15.77"}, "notes_on_the_results": {"doubts": ["The crystal's own narrow channels run straight through the slab, to its held back. Its lowest empty level lies at its back."]}, "run_times": ["search for the lowest product with the learned potential PET-MAD and D3(BJ), 5 runs (143 to 151 atoms): 277 to 757 s each on 16 vCPUs (AMD EPYC).", "relaxations with the learned potential PET-MAD and D3(BJ) (145 atoms): 640 s on 8 vCPUs (AMD EPYC).", "search for the step's paths with the learned potential PET-MAD and D3(BJ) (151 atoms): 6,205 s on 16 vCPUs (AMD EPYC).", "starts for a second search with the learned potential PET-MAD and D3(BJ) (151 atoms): 556 s on 8 vCPUs (AMD EPYC).", "searches for saddles and their ends with a learned potential, and not DFT (151 atoms): 184 s on one shared H100.", "single points on a second search's paths with the learned potential PET-MAD and D3(BJ) (151 atoms): 154 s on 4 vCPUs (AMD EPYC).", "first guesses at the step's saddles with the learned potential PET-MAD and D3(BJ) (147 atoms): 451 s on 16 vCPUs (AMD EPYC).", "relaxations with a learned potential, and not DFT (142 atoms): 27 s on one shared H100.", "checks of the proposed structures with the learned potential PET-MAD and D3(BJ) (147 atoms): 45 s on 8 vCPUs (AMD EPYC).", "search for adsorbed complexes with the learned potential PET-MAD and D3(BJ), 3 runs (151 atoms): 893 to 1,411 s each on 16 vCPUs (AMD EPYC).", "single points of a molecule or a capped cluster in HSE06-D3(BJ), ωB97M-V, r²SCAN+rVV10, in a triple-zeta basis, in PySCF, 11 runs (2 to 19 atoms): 8 to 182 s each on 8 vCPUs (AMD EPYC, Intel Xeon).", "CCSD(T) of a molecule or a capped cluster in a triple-zeta basis, with MP2 in a quadruple-zeta one, in PySCF, 6 runs (13 to 19 atoms): 199 to 1,396 s each on 16 vCPUs (AMD EPYC, Intel Xeon).", "CCSD(T) of a molecule or a capped cluster in a triple-zeta basis, with MP2 in a quadruple-zeta one, in PySCF, 5 runs (2 to 10 atoms): 7 to 35 s each on 8 vCPUs (AMD EPYC, Intel Xeon)."]}